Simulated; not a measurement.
{"formula": "NaInP2O7", "space_group": "P2_1/c", "property": "band gap", "method": {"name": "HSE06, without phonons or spin–orbit coupling, but for the values that name the coupling", "program": "dft", "known_error": "In our tests on crystals other than halides to which it gave 4 to 6 eV, HSE06 missed 14 measured band gaps by 0.4 eV on average, nearly always too narrow, and 28 edges of absorption by as much, either way."}, "structure": {"cell": {"a": 7.51, "b": 8.166, "c": 9.863, "beta": 112.19}, "sites": [["Na", "4e", 0.2163, 0.0199, 0.215], ["In", "4e", 0.2458, 0.0037, 0.7498], ["P", "4e", 0.1727, 0.7169, 0.9532], ["P", "4e", 0.4253, 0.2481, 0.0386], ["O", "4e", 0.0405, 0.5881, 0.8573], ["O", "4e", 0.1237, 0.609, 0.3937], ["O", "4e", 0.2, 0.7134, 0.1138], ["O", "4e", 0.3216, 0.2246, 0.8747], ["O", "4e", 0.3233, 0.1284, 0.5954], ["O", "4e", 0.371, 0.6661, 0.9356], ["O", "4e", 0.4686, 0.0885, 0.1259]], "relaxed_in": "r²SCAN", "starting_structure": "a measured one from the Crystallography Open Database"}, "values": {"band_gap_eV": 5.94, "gap_type": "direct", "valence_top_at": "Γ", "conduction_bottom_at": "Γ", "least_direct_gap_eV": 5.94, "band_gap_with_spin_orbit_eV": 5.94}, "ground_state": {"method": "r²SCAN", "program": "dft", "energy_above_hull_meV_per_atom": 0, "band_gap_eV": 4.78, "magnetic_order": "none"}, "notes_on_the_results": {"notes": ["Spin–orbit coupling doesn't change the gap in r²SCAN on this structure, and so is taken not to change HSE06's."]}, "run_times": {"this_property": ["HSE06 single point with band energies (44 atoms, 12 k-points, bands at 6 k-points): 39 s on 16 vCPUs (AMD EPYC).", "r²SCAN+SOC single point with band energies (44 atoms, 3×3×3 k-mesh, with a search for the band edges over many further k-points): 39 s on 16 vCPUs (AMD EPYC).", "Together these used 21 vCPU-minutes.", "Of these, the runs added for a study of the band edges with spin–orbit coupling (methods run: r²SCAN+SOC) used 10 vCPU-minutes.", "A calculation may also rest on runs that weren't added for it."]}}